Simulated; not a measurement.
{"formula": "BaSr2FeO5", "space_group": "Immm", "property": "band gap", "method": {"name": "HSE06, without phonons or spin–orbit coupling", "program": "dft", "known_error": "In our tests HSE06 and r²SCAN disagreed on which magnets are half-metals, as on Co₂MnSi and Co₂FeSi, and we have no test of one spin's gap against measurement."}, "notes": ["HSE06 exaggerates a metal's splitting of the spins, and can make a half-metal of one that really has no such gap, or no moments.", "The calculation keeps the crystal's symmetry, so it could miss a gap that needs orbitals or charges to order, or atoms to pair.", "The remaining notes are on the crystal's structure and ground state.", "r²SCAN+U can choose the wrong magnetic order, or give one to a crystal that really has none."], "caution": "The crystal's structure or ground state is in some doubt; see the notes after the results.", "structure": {"cell": {"a": 3.848, "b": 5.944, "c": 11.715}, "sites": [["Ba", "2a", 0, 0, 0], ["Sr", "4j", 0.5, 0, 0.2891], ["Fe", "2c", 0.5, 0.5, 0], ["O", "2d", 0.5, 0, 0.5], ["O", "8l", 0, 0.2322, 0.3758]], "relaxed_in": "r²SCAN+U (U = 2.5 eV on Fe)", "starting_structure": "a calculated one from the Alexandria database"}, "values": {"band_gap_eV": 0.0, "gap_of_one_spin_eV": 3.22, "sizes_of_the_largest_moments_within_atomic_spheres_μB": {"Fe": 3.57}}, "ground_state": {"method": "r²SCAN+U", "program": "dft", "energy_above_hull_meV_per_atom": 39, "band_gap_eV": 0.0, "magnetic_order": "ferromagnetic"}, "notes_on_the_results": {"notes": ["It is a half-metal in HSE06: the minority spin has a gap of 3.22 eV, with the Fermi level about 1.3 eV above the gap's lower edge.", "In r²SCAN+U it is a half-metal too.", "The remaining notes are on the crystal's structure and ground state.", "The crystal comes out as a metal with its U, which suits insulators: a U favours moments, and an order of charges or orbitals that would open a gap can be missed."]}, "run_times": {"this_property": ["HSE06 single point with band energies, 2 runs (9 atoms, 135 k-points, bands at 9 k-points, spin-polarised): 4.1 to 8.4 min each on 16 vCPUs (AMD EPYC).", "PBEsol+U single point, 2 runs (9 atoms, 16 k-points, spin-polarised): 9 to 10 s each on 4 vCPUs (AMD EPYC).", "PBEsol+U search for the lowest filling of the orbitals (9 atoms, 16 k-points, spin-polarised, light settings): 22 s on 4 vCPUs (AMD EPYC).", "Together these used 3.4 vCPU-hours."]}}